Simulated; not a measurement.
{"formula": "VRhGa", "space_group": "P6_3/mmc", "property": "optical response and colour of a metal", "method": {"name": "r²SCAN", "program": "dft", "known_error": "In our tests on 21 metals, its reflectance near 633 nm missed the measured one by 4 percentage points in the median, but by 19 to 28 in copper, TiN and AuAl₂, and in an earlier test by 38 in VN."}, "notes": ["The spectrum is that of independent particles, without local fields or spin–orbit coupling. The free electrons' damping isn't calculated, but taken as 0.1 eV. The transitions between bands are smeared by 0.1 eV, and their lifetimes, which would smooth peaks and dips, are left out.", "A reflectance is a flat surface's at normal incidence, and the colour is that of its mirror reflection in daylight. They and ε are means over polarisations. The film is free-standing and has that mean ε, and the sunlight is AM1.5G. The sphere is far smaller than the wavelength, and a value for a range is a mean over photon energy. The dip is the lowest clear local minimum from 390 to 750 nm, and its place is only rough.", "These are the figures of the magnetic order that is given, and can change much with that order. The plasma energy and colour can be far off if the moments are false.", "The lowest plasmon is taken as the first energy at which ε₁ rises through zero with an ε₂ under 2, or under 5 if that zero is sharp. The strongest peak of energy loss can lie far higher. Over 8 eV ε₁ often grazes zero, so the plasmon can be many eV wide, and another zero could have counted. Its energy hasn't been tested against measurement."], "caution": "The crystal's structure or ground state is in some doubt; see the notes after the results.", "values": {"unscreened_plasma_energy_of_free_electrons_eV": 3.44, "least_unscreened_plasma_energy_over_polarisations_eV": 1.79, "polarisation_of_plasmon_and_onset": "across c", "lowest_plasmon_eV": 14.52, "interband_onset_eV": null, "reflectance_percent": {"450 nm": 58, "550 nm": 61, "633 nm": 62, "650 nm": 62}, "permittivity_at_633_nm": {"ε1": -3.2, "ε2": 33}, "dip_in_reflectance": {"wavelength_nm": 740, "reflectance_percent": 59}, "interband_ε2": {"0.5 eV": 43, "0.75 eV": 57, "1 eV": 43, "1.25 eV": 44, "1.5 eV": 35, "2 eV": 32, "3 eV": 12, "5 eV": 10}, "plasmonic_quality_−ε1/ε2_at_633_nm": 0.1, "colour_CIELAB": {"L*": 82, "a*": 1, "b*": 3, "C*": 3}, "sunlight_absorbed_by_an_opaque_piece_percent": 39, "daylight_through_a_10_nm_film_percent": 17, "width_of_hyperbolic_range_eV": 0.02, "absorption_of_a_small_sphere_in_water_um2_per_um3": {"400 to 700 nm": 14, "700 to 1350 nm": 4.1}, "mean_interband_ε2_from_800_to_2500_nm": 47}, "structure": {"cell": {"a": 4.344, "c": 5.065}, "sites": [["V", "2a", 0, 0, 0], ["Rh", "2c", "1/3", "2/3", 0.25], ["Ga", "2d", "1/3", "2/3", 0.75]], "relaxed_in": "r²SCAN", "starting_structure": "a calculated one from the Alexandria database"}, "ground_state": {"method": "r²SCAN", "program": "dft", "energy_above_hull_meV_per_atom": 4, "magnetic_order": "antiferromagnetic"}, "notes_on_the_results": {"notes": ["The free electrons' plasma energy is 3.44 eV (4.0 across c and 1.8 along c). The plasmon is given for light polarised across c, where the crystal conducts best. That polarisation's ε₁ first rises through zero at 0.53 eV, but with an ε₂ of 61 that is too damped to count as a plasmon. The lowest zero that is sharp, or has little loss, is the plasmon at 14.52 eV.", "Up to 8 eV, the mean ε₂ of the transitions between bands has a local peak of 64 at 0.7 eV. For light polarised across c, the ε₂ of the transitions between bands is already over 1 at 0.3 eV, the lowest energy that is looked at, so no onset is given. A clear window, in which it stays under 1 just above the plasmon, is looked for only where the plasmon lies under 5 eV.", "At 633 nm, by axis, ε is −0.58 + 27i across c and −8.4 + 46i along c. Depending on the polarisation, it reflects 59% across c and 69% along c, a contrast of 10 points.", "The absorption of a small sphere of it in water has no strong, clear peak between 0.5 and 5 eV, but rises to 55 μm² per μm³ by 5 eV. The sphere's plasmon needs ε₁ near −3.5 and a small ε₂.", "From 0.61 eV to 1.19 eV, ε₁ is negative for one polarisation and positive for another, and that is the widest of several such stretches. But to count as hyperbolic it has to be larger in size than ε₂ in both, and no such range is 0.05 eV wide. Within that stretch it comes nearest at 0.84 eV, where ε is −17 + 44i across c and 52 + 58i along c.", "The remaining notes are on the crystal's structure and ground state.", "Only some starts reach its moments, and DFT often gives such a metal moments that the real one lacks, so this one's may not be real."]}, "run_times": {"this_property": ["r²SCAN single point with independent-particle optics (6 atoms, 1,440 k-points, 91 bands, k·p interpolation between the k-points, spin-polarised): 2.3 min on 4 vCPUs (AMD EPYC)."]}}